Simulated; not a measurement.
{"formula": "Ca6Au5Sb", "space_group": "Immm", "property": "Mössbauer parameters", "of": {"nucleus": "197Au"}, "method": {"name": "r²SCAN", "program": "dft", "known_error": "Those of linear gold(I) were 11 to 38% too small, and those of square-planar gold(III) up to 1.9 mm/s off, most of all where the measured one is near zero."}, "notes": ["Spin–orbit coupling is left out, which can move the gradients at and beside Au and Sb. In our tests it moved some heavy elements' by next to nothing, and Bi's in Bi₂Se₃ by over half.", "Where the asymmetry is near 1, the signs and Vzz's axis say little.", "The line was fitted to shifts from −1.47 to +2.45 mm/s, so one outside that range may be further off."], "caution": "Some of these results are doubtful; see the notes after them.", "structure": {"cell": {"a": 5.106, "b": 7.378, "c": 15.549}, "sites": [["Ca", "4g", 0, 0.243, 0], ["Ca", "8l", 0, 0.2526, 0.3312], ["Au", "2b", 0, 0.5, 0.5], ["Au", "4i", 0, 0, 0.1648], ["Au", "4j", 0.5, 0, 0.327], ["Sb", "2c", 0.5, 0.5, 0]], "relaxed_in": "r²SCAN", "starting_structure": "a calculated one from the Alexandria database"}, "values": {"sites": {"Au1": {"isomer_shift_mm_per_s": null, "quadrupole_splitting_mm_per_s": -1.48, "Vzz_1e21_V_per_m2": -12.5, "asymmetry": 0.88, "Vzz_axis": "along c"}, "Au2": {"isomer_shift_mm_per_s": null, "quadrupole_splitting_mm_per_s": 0.45, "Vzz_1e21_V_per_m2": 4.2, "asymmetry": 0.15, "Vzz_axis": "along a"}, "Au3": {"isomer_shift_mm_per_s": null, "quadrupole_splitting_mm_per_s": -0.68, "Vzz_1e21_V_per_m2": -6.37, "asymmetry": 0.13, "Vzz_axis": "along b"}}}, "ground_state": {"method": "r²SCAN", "program": "dft", "energy_above_hull_meV_per_atom": 53, "magnetic_order": "none"}, "notes_on_the_results": {"notes": ["The parameters are for atoms at rest. Velocities are for the γ ray of 77.3 keV. The splitting has the sign of eQVzz, for the ground level's tabulated quadrupole moment Q of +547 mb (Stone, IAEA, INDC(NDS)-0833, 2021). A site's number counts its element's sites in the structure's order.", "At Au1 the isomer shift comes out as +6.63 mm/s.", "At Au2 the isomer shift comes out as +6.26 mm/s.", "At Au2, a coarser mesh of k-points changes the quadrupole splitting by 0.06 mm/s.", "At Au3 the isomer shift comes out as +6.60 mm/s.", "At Au3, a coarser mesh of k-points changes the quadrupole splitting by 0.06 mm/s.", "By Löwdin's projections in the DFT code, Au1's d orbitals hold 9.72 electrons, and dxy + dx²−y² − (dxz + dyz)/2 − dz² is +0.01, with z along the axis of Vzz; Au2's d orbitals hold 9.71 electrons, and dxy + dx²−y² − (dxz + dyz)/2 − dz² is 0.00, with z along the axis of Vzz; Au3's d orbitals hold 9.73 electrons, and dxy + dx²−y² − (dxz + dyz)/2 − dz² is +0.01, with z along the axis of Vzz. These counts move charge from anions to cations, so they compare only between sites with like neighbours, and to about 0.03 electron. A positive imbalance makes Vzz more positive, but uneven p orbitals, which aren't counted, often outweigh it.", "The isomer shift is against a source in Pt, from the density at the nucleus by a straight line that is fitted to the measured shifts of 12 sites. It misses those by nearly a fifth of their range, so the shift isn't given as a value."]}, "run_times": {"this_property": ["r²SCAN single point with electric field gradients (12 atoms, 648 k-points): 97 s on 4 vCPUs (Intel Xeon).", "r²SCAN single point with electric field gradients on a coarser k-mesh as a check (12 atoms, 320 k-points): 1.9 min on 4 vCPUs (Intel Xeon).", "r²SCAN single point (12 atoms, 320 k-points): 16 s on 16 vCPUs (AMD EPYC).", "Together these used 18 vCPU-minutes."]}}